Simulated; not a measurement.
{"formula": "C12H6Br2Cu2FeN8", "space_group": "C2/c", "property": "magnetic ground state among collinear orders", "method": {"name": "r²SCAN+rVV10", "program": "dft", "known_error": "On insulators without a U in our tests, it told rightly whether a magnet has a net moment or is an antiferromagnet in 124 of 135, missed measured ordered moments by 0.4 μB on average, and gave an order to 9 of 22 that really have none. Its competing phases and elements may have used any of our builds. Put on one zero, their energies agreed within 0.13 meV per atom in nine of ten, but about one magnetic run in fifty ended in another state."}, "notes": ["r²SCAN+rVV10 puts Cu's and Ag's filled d levels too high, so such a compound's gap is typically 0.6 to 1.1 eV too narrow, and can close."], "caution": "Some of these results are doubtful; see the notes after them.", "values": {"magnetic_order": "none", "kind_of_order_is_decided_in_this_method": true, "net_moment_μB_per_formula_unit": 0.0}, "structure": {"cell": {"a": 13.172, "b": 9.22, "c": 12.991, "beta": 92.11}, "sites": [["Cu", "8f", 0.0665, 0.1192, 0.6882], ["Fe", "4c", 0.25, 0.25, 0], ["C", "8f", 0.0804, 0.1621, 0.8453], ["C", "8f", 0.1218, 0.3389, 0.5273], ["C", "8f", 0.1393, 0.0403, 0.1397], ["C", "8f", 0.1455, 0.4225, 0.6903], ["C", "8f", 0.1521, 0.4717, 0.489], ["C", "8f", 0.1765, 0.4451, 0.1539], ["N", "8f", 0.119, 0.3116, 0.6277], ["N", "8f", 0.1419, 0.2079, 0.9041], ["N", "8f", 0.1845, 0.1291, 0.0967], ["N", "8f", 0.1821, 0.4209, 0.0521], ["H", "8f", 0.1439, 0.4003, 0.7719], ["H", "8f", 0.1561, 0.4898, 0.4073], ["H", "8f", 0.1994, 0.3578, 0.2052], ["Br", "8f", 0.087, 0.1917, 0.4321]], "relaxed_in": "r²SCAN+rVV10", "starting_structure": "a measured one from the Crystallography Open Database"}, "ground_state": {"method": "r²SCAN+rVV10", "program": "dft", "energy_above_hull_meV_per_atom": 336}, "notes_on_the_results": {"notes": ["Its volume ends 6% smaller than in the measured structure from which it began.", "No moments survive from a start with parallel spins. The first, coarse run had moments, which died in the relaxation."]}}